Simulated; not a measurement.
{"formula": "Rb4K3F8", "space_group": "C2/m", "property": "plasma frequency and Fermi velocity", "method": {"name": "r²SCAN", "program": "The DFT code and BoltzTraP2 26.3.1", "known_error": "In our tests on 28 metals, its plasma frequencies missed the measured ones by 13% in the median and were mostly too high, most of all in the magnets Fe and FeSn, at 1.7 and 2.6 times the measured."}, "notes": ["BoltzTraP2 interpolated the bands from 476 irreducible k-points. The sums over the Fermi surface are at 300 K, without spin–orbit coupling. The plasma frequency is Drude's, unscreened. All electrons are taken to have one mean free path λ, which isn't calculated. Correlations that make electrons heavier are left out.", "These are the figures of the magnetic order that is given, and can change much with that order.", "The remaining notes are on the crystal's structure and ground state.", "r²SCAN can give a metal moments that are too large, or that the real one lacks, and can choose the wrong order."], "caution": "The crystal's structure or ground state is in some doubt; see the notes after the results.", "values": {"plasma_frequency_eV": 0.46, "rms_fermi_velocity_1e5_m_per_s": 0.36, "resistivity_times_mean_free_path_1e-16_ohm_m2": 97.8, "lowest_plasma_frequency_eV": 0.37, "highest_plasma_frequency_eV": 0.59, "resistivity_times_mean_free_path_along_best_axis_1e-16_ohm_m2": 72.8, "resistivity_times_mean_free_path_along_worst_axis_1e-16_ohm_m2": 121, "spin_polarisation_of_current_percent": -98}, "structure": {"cell": {"a": 11.047, "b": 11.068, "c": 7.763, "beta": 134.59}, "sites": [["Rb", "2a", 0, 0, 0], ["Rb", "2d", 0, 0.5, 0.5], ["Rb", "4e", 0.25, 0.25, 0], ["K", "2b", 0, 0.5, 0], ["K", "4f", 0.25, 0.25, 0.5], ["F", "4g", 0, 0.2547, 0], ["F", "4h", 0, 0.2623, 0.5], ["F", "4i", 0.2666, 0, 0.5107], ["F", "4i", 0.2688, 0, 0.0254]], "relaxed_in": "r²SCAN", "starting_structure": "a calculated one from the Alexandria database"}, "ground_state": {"method": "r²SCAN", "program": "dft", "energy_above_hull_meV_per_atom": 83, "magnetic_order": "ferromagnetic", "kind_of_order_is_decided_in_this_method": false}, "notes_on_the_results": {"notes": ["The plasma frequency is 0.59 eV at 6° from a, 0.38 along b and 0.37 at 6° from the normal to the ab plane, with a root mean square of 0.46.", "The resistivity times λ is 72.8 × 10⁻¹⁶ Ω m² at 12° from a, 116 along b and 121 at 12° from the normal to the ab plane, with a harmonic mean of 97.8.", "The mean plasma frequency is 0.05 eV for the majority spin and 0.46 eV for the minority spin, which add in squares. In these sums the two spins have 0.00 and 1.39 states per eV and atom. With one relaxation time, the current's spin polarisation is 98%, in favour of the minority spin.", "The remaining notes are on the crystal's structure and ground state.", "The magnetic order is undecided, since the lowest states are too close to rank with confidence.", "The crystal's carriers and moments are those of holes in its anions' p bands. A functional without exact exchange spreads such holes too far, and so can a hybrid on the same symmetric structure. A real crystal would probably trap them, on single anions or in bonds between two, and not be a magnetic metal."]}, "run_times": {"this_property": ["r²SCAN single point with band energies, 5 runs (15 atoms, 360 k-points, spin-polarised): from 75 s (bands at 168 k-points) to 1.7 min (bands at 476 k-points) on 16 vCPUs (Intel Xeon), summing to 7.5 min.", "BoltzTraP2, band interpolation and Boltzmann transport, 3 runs (15 atoms, 20 bands): from 6 s (68 irreducible k-points) to 11 s (476 irreducible k-points) on 4 vCPUs (AMD EPYC), summing to 23 s.", "Together these used 2.0 vCPU-hours."]}}